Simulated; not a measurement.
{"formula": "ScAlTe3", "space_group": "Ama2", "property": "electronic permittivity and Born charges", "method": {"name": "HSE06 perturbation theory, with the ions held, on the structure from r²SCAN+rVV10", "program": "dft", "known_error": "In our tests of HSE06 on 19 crystals without moments, the electronic permittivity was typically 2% from the measured one, and at worst 35% too low."}, "notes": ["The structure's stability wasn't tested in HSE06.", "The values leave out spin–orbit coupling.", "The remaining notes are on the crystal's structure and ground state.", "Without spin–orbit coupling, a narrow gap in r²SCAN+rVV10 of a compound of Sb, Te, Hg or Tl can be too wide as well as too narrow.", "With spin–orbit coupling a gap in r²SCAN+rVV10 is usually too narrow, so it needn't be nearer the real one than the gap without."], "caution": "Some of these results are doubtful; see the notes after them.", "structure": {"cell": {"a": 4.152, "b": 23.335, "c": 6.892}, "sites": [["Sc", "4b", 0.25, 0.1709, 0], ["Al", "4b", 0.25, 0.3725, 0.0813], ["Te", "4b", 0.25, 0.0732, 0.7312], ["Te", "4b", 0.25, 0.2722, 0.2595], ["Te", "4b", 0.25, 0.3878, 0.7106]], "relaxed_in": "r²SCAN+rVV10", "starting_structure": "a calculated one from the Alexandria database"}, "values": {"electronic_permittivity": null, "refractive_index": null, "principal_refractive_indices": null, "birefringence": null, "reflectance_below_the_gap": null, "electronic_polarisability_Å3_per_formula_unit": null, "electronic_permittivity_tensor": null, "born_charges_e": null}, "ground_state": {"method": "r²SCAN+rVV10", "program": "dft", "energy_above_hull_meV_per_atom": 18, "magnetic_order": "none"}, "notes_on_the_results": {"notes": ["Those differ slightly, which adds to the error of any difference between the runs, and can by itself fail a check.", "The numbers that follow are only as calculated, and are too unsure to count as results. The response to a field didn't converge with the k-points of our usual mesh, and no finer one was run.", "Electronic permittivity ε∞, with the ions held: 7.64 along a, 5.33 along b and 7.78 along c, with a mean of 6.92. Well below the gap and above the vibrations, the mean gives a refractive index of 2.630, and the birefringence is 0.480. Light that passes straight through the layers has indices of 2.764 and 2.789, which differ by 0.026.", "Born charges in e, as means over directions: Sc +3.34 (principal values +1.97, +3.87 and +4.17), Al +2.28 (principal values +1.17, +2.54 and +3.13), Te1 −1.58 (principal values −2.24, −1.82 and −0.68), Te2 −2.01 (principal values −2.60, −1.99 and −1.46), Te3 −2.02 (principal values −2.96, −2.48 and −0.61).", "Where the gap without exact exchange is narrow or closed, as it is here, HSE06's electronic permittivity can be far off.", "The remaining notes are on the crystal's structure and ground state.", "In a separate calculation of its elastic constants at 0 K, a strain lowered the structure's energy, so it came out mechanically unstable. These values are for it undistorted."]}, "run_times": {"this_property": ["HSE06 single point (10 atoms, 32 k-points): 35 s on 16 vCPUs (Intel Xeon).", "HSE06 DFPT permittivity and Born charges with their ground state (10 atoms, 32 k-points): 38 min on 32 vCPUs (Intel Xeon).", "r²SCAN DFPT permittivity and Born charges with their ground state (10 atoms, 32 k-points): 1.8 min on 16 vCPUs (Intel Xeon).", "r²SCAN DFPT permittivity and Born charges with their ground state (10 atoms, 80 k-points, 308-point k-mesh for the density and further k-points of its own for the field's response): 2.1 min on 16 vCPUs (AMD EPYC).", "Together these used 22 vCPU-hours."]}}